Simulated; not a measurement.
{"formula": "Sc6Mg2C", "space_group": "Fm-3m", "property": "magnetic moments under pressure", "method": {"name": "r²SCAN, from cells of slightly less and more volume with the shape and atoms relaxed, at 0 K", "program": "dft", "known_error": "In our tests of r²SCAN on three strongly magnetic metals, the net moment's fall with pressure was within 12% of the measured one in two of them, but three times too small in YFe₂, and in 29 crystals whose d ln m/d ln V was 1 or more, another meta-GGA found no magnetic order in half, and typically differed by a factor of two in the rest."}, "caution": "Some of these results are doubtful; see the notes after them.", "structure": {"cell": {"a": 9.241}, "sites": [["Sc", "24e", 0.2436, 0, 0], ["Mg", "8c", 0.25, 0.25, 0.25], ["C", "4a", 0, 0, 0]], "relaxed_in": "r²SCAN", "starting_structure": "a calculated one from the Alexandria database"}, "values": {"log_moment_slope_with_log_volume": 3.03, "hydrostatic_bulk_modulus_GPa": 62.6}, "ground_state": {"method": "r²SCAN", "program": "dft", "energy_above_hull_meV_per_atom": 0, "magnetic_order": "ferromagnetic", "kind_of_order_is_decided_in_this_method": false}, "notes_on_the_results": {"notes": ["With 2% less and more volume (steps of 0.02 in ln V), and the shape and atoms relaxed, in the same magnetic order, the pressure changes by +1.30 and −1.20 GPa, which is a bulk modulus of 62.6 GPa.", "The integral of the spin density's size, which is 0.08 μB per atom, changes by −5.01% when squeezed and by +7.12% when stretched, so d ln m/d ln V is 3.03. The net moment changes by −0.026 and +0.038 μB per formula unit.", "Its elastic constants didn't settle whether the structure is mechanically stable, and these results are for it with its symmetry kept.", "The remaining notes are on the crystal's structure and ground state.", "The magnetic order is undecided, since a rougher run with opposed spins, which are slight within the atomic spheres, ended near or below parallel spins and wasn't followed up. DFT often gives a metal weak moments that the real one lacks, so this one's may not be real."]}, "run_times": {"this_property": ["r²SCAN relaxation in a fixed cell, 3 runs (9 atoms, 432 k-points, spin-polarised): from 12 s (1 step) to 20 s (3 steps) on 16 vCPUs (Intel Xeon), summing to 51 s."]}}